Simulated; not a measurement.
{"formula": "Ca6AsN2I3", "space_group": "C2/m", "property": "relaxed structure and formation energy", "method": {"name": "r²SCAN+rVV10", "program": "dft"}, "notes": ["A learned potential took the relaxation's first steps, and DFT finished it. No distortion of lower symmetry was looked for, except any that an order of spins or orbitals brings, so the crystal may be unstable against one.", "The values with spin–orbit coupling rest on a further run, with no atom moved. All the others leave it out.", "The hull is built from a list of measured and predicted phases of these elements, in the same method. Most of those were relaxed by a learned potential and then loosely by DFT, which in a few left the potential's cell as it was.", "A label such as Ca1 counts that element's sites, in the structure's order.", "Our list of phases has no other structure of this formula, so none was compared.", "The gap in r²SCAN+rVV10 is typically 20 to 30% too narrow, by our tests."], "structure": {"cell": {"a": 6.862, "b": 11.879, "c": 7.686, "beta": 107.3}, "sites": [["Ca", "4i", 0.3128, 0, 0.8279], ["Ca", "8j", 0.2429, 0.1852, 0.1736], ["As", "2a", 0, 0, 0], ["N", "4g", 0, 0.3334, 0], ["I", "2d", 0, 0.5, 0.5], ["I", "4h", 0, 0.1625, 0.5]], "relaxed_in": "r²SCAN+rVV10", "before_relaxation": {"source": "a calculated one from the Alexandria database", "space_group": "C2/m", "cell": {"a": 6.916, "b": 11.973, "c": 7.81, "beta": 107.14}, "sites": [["Ca", "4i", 0.3133, 0, 0.8288], ["Ca", "8j", 0.2427, 0.1853, 0.1727], ["As", "2a", 0, 0, 0], ["N", "4g", 0, 0.3335, 0], ["I", "2d", 0, 0.5, 0.5], ["I", "4h", 0, 0.1628, 0.5]]}}, "values": {"formation_energy_eV_per_atom": -1.471, "energy_above_hull_meV_per_atom": 34, "cohesive_energy_eV_per_atom": 4.0, "band_gap_eV": 2.32, "gap_is_direct": true, "least_direct_gap_eV": 2.32, "density_g_per_cm3": 4.02, "volume_Å3_per_atom": 24.92, "magnetic_order": "none", "formation_energy_with_spin_orbit_eV_per_atom": -1.463, "band_gap_with_spin_orbit_eV": 2.29, "least_direct_gap_with_spin_orbit_eV": 2.29, "dimensions_of_bonding": 3, "is_polar": false, "nearest_neighbours_Å": {"Ca–N": 2.51, "Ca–As": 2.84, "Ca–I": 3.15}, "neighbours": {"Ca1": "2 N at 2.51 Å (104° apart), 1 As at 2.84 Å, 1 Ca at 3.09 Å and 3 I (1 at 3.15 and 2 at 3.39 Å) [CaN₂AsI₃ octahedron, angles 69 to 104°]", "Ca2": "2 N at 2.52 Å (104° apart), 1 As at 2.84 Å, 1 Ca at 3.11 Å and 3 I (1 at 3.17 and 2 at 3.41 Å) [CaN₂AsI₃ octahedron, angles 71 to 104°]", "As": "6 Ca at 2.84 Å", "N": "6 Ca (2 at 2.51 and 4 at 2.52 Å)", "I1": "6 Ca (2 at 3.15 and 4 at 3.41 Å)", "I2": "6 Ca (2 at 3.17, 2 at 3.39 and 2 at 3.41 Å)"}, "lowest_mixture_of_other_formulas": [{"formula": "Ca2NI", "space_group": "P6_3/mmc", "share_of_atoms": 0.5, "formation_energy_eV_per_atom": -1.426, "structure_is_from": "the Materials Project"}, {"formula": "Ca3AsI3", "space_group": "I4_132", "share_of_atoms": 0.292, "formation_energy_eV_per_atom": -1.765, "structure_is_from": "the Materials Project"}, {"formula": "Ca3AsN", "space_group": "Pnma", "share_of_atoms": 0.208, "formation_energy_eV_per_atom": -1.329, "structure_is_from": "the Materials Project"}], "energy_above_that_mixture_meV_per_atom": 34}, "notes_on_the_results": {"notes": ["Through its 1 As, 2 N and 3 I, each Ca shares edges with 12 Ca, and corners with 6 Ca (Ca–N/As/I–Ca 170 to 180°).", "The formation energy is relative to fcc Ca, grey As, N₂ molecules and solid I₂.", "No moments survive from a start with parallel spins.", "The band gap is direct, at the zone-boundary point k = (0, 1, 0). The conduction bands are as low at the zone-boundary point k = (0.5, 0.5, −0.5), to within 0.01 eV. Here k is in the reciprocal axes of the conventional cell."], "on_the_method": {"known_error": "On compounds with a large volume per atom in our tests, it missed measured formation enthalpies by 0.06 eV per atom and volumes by 1.7% on average. Its competing phases and elements may have used any of our builds. Put on one zero, their energies agreed within 0.13 meV per atom in nine of ten, but about one magnetic run in fifty ended in another state."}}, "run_times": {"relaxation_and_ground_state": ["The learned potential PET-MAD, first guess at the structure, which DFT may not use (12 atoms): 15 s on 4 vCPUs (AMD EPYC).", "r²SCAN+rVV10 single point, 2 runs (12 atoms): 12 s (3×3×3 k-mesh) and 28 s (32 k-points, spin-polarised) on 4 vCPUs (Intel Xeon).", "r²SCAN+rVV10 single point (12 atoms, 160 k-points): 11 s on 16 vCPUs (Intel Xeon).", "r²SCAN+rVV10 relaxation (12 atoms, 32 k-points, 4 steps): 8 s on 16 vCPUs (Intel Xeon).", "r²SCAN+rVV10 single point with band energies, 2 runs (12 atoms, 32 k-points): 16 s (bands at 36 k-points) and 19 s (bands at 76 k-points) on 16 vCPUs (Intel Xeon).", "r²SCAN+rVV10+SOC single point with band energies (12 atoms, 3×3×3 k-mesh, bands at 9 k-points): 18 s on 16 vCPUs (Intel Xeon).", "Together these used 23 vCPU-minutes."]}}